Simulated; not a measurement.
{"formula": "Y3Al3Si2", "space_group": "Cmcm", "property": "relaxed structure and formation energy", "method": {"name": "r²SCAN", "program": "dft", "known_error": "On alloys and other crystals with few anions or none in our tests, it missed measured formation enthalpies by 0.05 eV per atom and volumes by 1.5% on average. Its competing phases and elements may have used any of our builds. Put on one zero, their energies agreed within 0.13 meV per atom in nine of ten, but about one magnetic run in fifty ended in another state."}, "notes": ["A learned potential took the relaxation's first steps, and DFT finished it. No distortion of lower symmetry was looked for, except any that an order of spins or orbitals brings, so the crystal may be unstable against one.", "The hull is built from a list of measured and predicted phases of these elements, in the same method. Most of those were relaxed by a learned potential and then loosely by DFT, which in a few left the potential's cell as it was.", "In our tests the cohesive energies of 22 transition metals missed by 0.4 eV per atom on average, and a compound carries its elements' errors in proportion.", "The states at the Fermi level are averaged over about 0.1 eV.", "A label such as Y1 counts that element's sites, in the structure's order.", "The formation energy is relative to hcp Y (ferromagnetic in r²SCAN, unlike the real metal; the moments lower that metal by about 40 meV per Y atom), fcc Al and diamond Si.", "Our list of phases has no other structure of this formula, so none was compared."], "values": {"formation_energy_eV_per_atom": -0.62, "energy_above_hull_meV_per_atom": 81, "cohesive_energy_eV_per_atom": 4.68, "band_gap_eV": 0.0, "states_at_fermi_level_per_eV_per_atom": 0.4, "unenhanced_sommerfeld_coefficient_mJ_per_K2_per_mol_of_atoms": 0.95, "density_g_per_cm3": 3.89, "volume_Å3_per_atom": 21.55, "magnetic_order": "none", "dimensions_of_bonding": 3, "is_polar": false, "nearest_neighbours_Å": {"Al–Si": 2.43, "Y–Si": 2.97}, "neighbours": {"Y1": "4 Si at 2.97 Å and 5 Al (2 at 2.98, 1 at 3.01 and 2 at 3.21 Å)", "Y2": "4 Si (2 at 3.05, 1 at 3.28 and 1 at 3.33 Å) and 7 Al at 3.15 to 3.22 Å", "Al1": "2 Si at 2.57 Å (102° apart) and 7 Y (1 at 3.01, 2 at 3.21 and 4 at 3.22 Å)", "Al2": "2 Si at 2.43 Å, 1 Al at 2.44 Å and 6 Y at 2.98 to 3.19 Å", "Si": "3 Al (2 at 2.43 and 1 at 2.57 Å) and 6 Y at 2.97 to 3.33 Å"}, "shortest_distances_of_other_pairs_Å": {"Y–Y": 3.94, "Si–Si": 3.98}, "lowest_mixture_of_other_formulas": [{"formula": "Y2AlSi2", "space_group": "Immm", "share_of_atoms": 0.625, "formation_energy_eV_per_atom": -0.774, "structure_is_from": "the Materials Project"}, {"formula": "YAl2", "space_group": "Fd-3m", "share_of_atoms": 0.375, "formation_energy_eV_per_atom": -0.581, "structure_is_from": "the Materials Project"}], "energy_above_that_mixture_meV_per_atom": 81}, "structure": {"cell": {"a": 4.057, "b": 10.984, "c": 15.473}, "sites": [["Y", "4c", 0, 0.0794, 0.25], ["Y", "8f", 0, 0.3621, 0.0932], ["Al", "4c", 0, 0.8057, 0.25], ["Al", "8f", 0, 0.076, 0.0575], ["Si", "8f", 0, 0.3415, 0.6212]], "relaxed_in": "r²SCAN", "before_relaxation": {"source": "a calculated one from the Alexandria database", "space_group": "Cmcm", "cell": {"a": 4.064, "b": 10.983, "c": 15.476}, "sites": [["Y", "4c", 0, 0.0816, 0.25], ["Y", "8f", 0, 0.3635, 0.0941], ["Al", "4c", 0, 0.8094, 0.25], ["Al", "8f", 0, 0.078, 0.0567], ["Si", "8f", 0, 0.3397, 0.6215]]}}, "notes_on_the_results": {"notes": ["No lower state came from starting with parallel or opposed spins."]}, "run_times": {"relaxation_and_ground_state": ["The learned potential PET-MAD, first guess at the structure, which DFT may not use (16 atoms): 10 s on 4 vCPUs (AMD EPYC).", "r²SCAN single point, 2 runs (16 atoms): 15 s (120 k-points, light settings) and 30 s (40 k-points, spin-polarised) on 4 vCPUs (Intel Xeon).", "r²SCAN single point, 10 runs: from 5 s (16 atoms, 180 k-points, light settings) to 36 s (32 atoms, 90 k-points, spin-polarised, light settings) on 16 vCPUs, summing to 2.7 min.", "r²SCAN relaxation (16 atoms, 120 k-points, 6 steps): 9 s on 16 vCPUs (AMD EPYC).", "r²SCAN single point with band energies (16 atoms, 180 k-points, bands at 150 k-points): 13 s on 16 vCPUs (AMD EPYC).", "Together these used 53 vCPU-minutes."]}}